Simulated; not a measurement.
{"formula": "LiTaO2", "space_group": "P6_3/mmc", "property": "point defect", "of": {"defect": "interstitial H"}, "method": {"name": "r²SCAN supercell at one k-point, searched from several starting structures in PBEsol, corrected for its size, and set against HSE06's band edges", "program": "VASP 6.6.1, with our DFT code for the band edges and the permittivity, and pydefect 0.10.1 for the correction", "known_error": "Hydrogen's levels were 0.07 eV from measured ones on average in eight semiconductors; formation energies were 0.5 eV off for Schottky and Frenkel pairs, nearly all in halides, and a like calculation of neutral oxygen vacancies was 0.8 eV off."}, "notes": ["Charges from +1 to −1 were calculated, in a supercell of 96 atoms whose images lie 10.0 Å apart. There, at one mean-value k-point, away from Γ, VASP relaxed twelve defect structures with PBEsol, and then, with r²SCAN, the best at each charge that the defect held. A relaxation stops, often at its first step in the second functional, once it is predicted to gain under 4 meV more in the first or 8 meV in the second, and that gain is counted. One that runs out of steps may have up to 50 meV left. The size correction (after Kumagai and Oba) uses a static permittivity of 8.7 to 16.7 by axis.", "H₂ is taken as no richer than at 1000 K and 1 bar, and all else is at 0 K. Steam and hydrogen's other gaseous compounds are counted only as solids at 0 K, so in a crystal that hydrogen reduces easily the true formation energy is higher.", "Only its likeliest places were calculated, so a lower one may have been missed. Only the nearest neighbours are listed, so longer bonds may be left out. In such a compound of Ta, HSE06's gap may be too wide as well as too narrow, and the levels' depths err with it. The edges' error also passes into the formation energies of charged states, and of those with a shallow or localised carrier.", "The remaining notes are on the crystal's structure and ground state.", "The gap in r²SCAN is typically 20 to 30% too narrow, by our tests.", "With spin–orbit coupling a gap in r²SCAN is usually too narrow, so it needn't be nearer the real one than the gap without."], "caution": "Some of these results are doubtful; see the notes after them.", "values": {"host_band_gap_eV": 2.69, "stable_charges": [1, -1], "further_charges_may_be_stable": true, "transition_levels": [{"charges": "+1/-1", "above_valence_band_eV": 1.75, "below_conduction_band_eV": 0.94}], "formation_energy_with_fermi_level_at_valence_band_top_eV": {"+1": 1.43, "-1": 4.93}, "formation_energy_with_fermi_level_in_mid_gap_eV": 2.78, "growth_for_these_energies": {"favours_the_defect": "most", "chemical_potentials_from_elements_at_0_K_eV": {"H": -0.71}, "in_equilibrium_with": ["H₂ gas at 1000 K and 1 bar"]}}, "structure": {"cell": {"a": 2.891, "c": 10.48}, "sites": [["Li", "2a", 0, 0, 0], ["Ta", "2c", "1/3", "2/3", 0.25], ["O", "4f", "1/3", "2/3", 0.6227]], "relaxed_in": "r²SCAN", "starting_structure": "a calculated one from the Alexandria database"}, "ground_state": {"method": "r²SCAN", "program": "our DFT code", "energy_above_hull_meV_per_atom": 0, "magnetic_order": "none"}, "notes_on_the_results": {"notes": ["Aligned by the mean electrostatic potential, HSE06's valence-band top lies 0.30 eV below r²SCAN's, and its conduction-band bottom 0.28 eV above r²SCAN's, whose gap is 2.12 eV with the supercell's settings. These values leave out spin–orbit coupling, which narrows the ground state's gap by 0.22 eV. Unless it is said below, a deep level stays put while those edges move, so its depth changes by that edge's shift.", "The level (+1/−1) takes more than one electron at once, but there the charge 0 lies 0.03 eV higher with its electron self-trapped (and its self-interaction taken out), so near that a negative U isn't shown.", "At a charge of +1, it has 3 Ta at 1.75 Å. At a charge of −1, it has 3 Li at 1.76 to 1.83 Å, 1 Ta at 1.78 Å and 4 O at 2.01 to 2.11 Å.", "The following capture's numbers are only for information, and aren't settled, since one of its two states is never stable. At a charge of 0 the defect can capture a hole from the valence-band top, which frees 1.78 eV. The atoms then move, by 1.4 amu^½ Å in mass-weighted distance, and give 0.53 eV to phonons, so the emission peaks at 1.25 eV. Of that relaxation, 0.17 eV is the correction for the cell's size, mostly for the ions' polarisation beyond it. The motion and its forces are only those within the cell. By the forces that set off that motion, the phonons' mean energy is 73 meV, and so the Huang–Rhys factor is 7.3. That makes the band 0.46 eV wide at half its height in the cold, and 0.49 eV at 300 K. The two states' parabolas cross 0.74 eV up, which is the classical barrier to capture without light. Any error in HSE06's gap passes into these energies. This capture is at the level (+1/0), 1.78 eV above the valence-band top and 0.91 eV below the conduction-band bottom. That isn't among the levels above, since the state at a charge of 0 misses being stable by 0.03 eV where it comes nearest. In that state the electron traps itself. 40% of its orbital is on one Ta, with 8% on another Ta nearby. The first Ta's bond to H, of 1.74 Å, lengthens by 0.06 Å, its 6 bonds to O, of 2.08 to 2.17 Å, lengthen by between 0.02 and 0.06 Å, and its 6 bonds to Ta, of 2.84 to 3.03 Å, change by between −0.07 and +0.06 Å.", "With the Fermi level at the valence-band top, the formation energy is 3.22 eV at a charge of 0. By these runs that charge is never stable."]}, "run_times": {"this_property": ["Our DFT code, r²SCAN single point (8 atoms, 192 k-points): 3 s on 4 vCPUs (Intel Xeon 6975P-C).", "Our DFT code, HSE06 single point with band energies (8 atoms, 192 k-points, bands at 3 k-points): 24 s on 16 vCPUs (AMD EPYC).", "Our DFT code, r²SCAN single point with band energies (8 atoms, 300 k-points, bands at 4 k-points): 6 s on 4 vCPUs (AMD EPYC).", "Our DFT code, r²SCAN DFPT Γ-point phonons, permittivity and Born charges with their ground state (8 atoms, 243 k-points, further k-points of its own for the field's response): 12 s on 16 vCPUs (AMD EPYC).", "pydefect, finite-size charge corrections, 26 runs: 2 to 4 s each on 4 vCPUs, summing to 76 s.", "Its runs, timed or not, include those on the perfect crystal, and any on an element, but not those behind its hull of competing phases."]}}